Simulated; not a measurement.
{"formula": "Mn7AuN2", "space_group": "P4/mmm", "property": "orbital make-up of the electronic states", "method": {"name": "r²SCAN, with Löwdin's projections of the states", "program": "our DFT code", "known_error": "In our tests on 61 crystals, our DFT code and VASP agreed within 0.05 eV on a centre and 1 point on a share nine times in ten, but another choice of orbitals often changes a share by 10 to 60% of itself, and typically moves a centre by 0.1 eV, or by 0.3 for an early metal's d and 0.7 for a metal's p."}, "notes": ["Our DFT code projects the states on free atoms' orbitals, made orthogonal by Löwdin's method, and our own script averages over energy, so counts and shares are approximate.", "A shell's centre is the mean energy of the middle 80% of its filled states, over all its element's atoms, and its marks are the means around their 10% and 90% points. Its count includes its share of the bonds, so a formally empty shell has one too.", "What a shell has below the lowest energy that is counted, as in the 2s bands of N, O and F, is left out, so its count can be short.", "Energies are from the Fermi level, and states are counted down to −12 eV. A shell may have gaps between its marks, so its centre is a mean and needn't be a level. Weight in a distant band can pull a mark far out, and the centre too.", "Densities of states are of both spins, and are converged to about 5%, except beside narrow peaks and in dips. Those at the Fermi level are averaged over about 0.1 eV, so beside a steep edge they take in its tail.", "The rest of the states lies in shells that aren't named, such as most elements' outer s, or in no orbital, as between the atoms. Most metals' empty p shells aren't projected on, so their neighbours' counts and shares take in part of that weight.", "These states are calculated without spin–orbit coupling, which would split Au 5d.", "The remaining notes are on the crystal's structure and ground state.", "r²SCAN can give a metal moments that are too large, or that the real one lacks, and can choose the wrong order.", "r²SCAN's large moments on Mn made several metals' volumes over 5% too large in our tests."], "structure": {"cell": {"a": 3.996, "c": 7.992}, "sites": [["Mn", "1a", 0, 0, 0], ["Mn", "1b", 0, 0, 0.5], ["Mn", "1c", 0.5, 0.5, 0], ["Mn", "4i", 0, 0.5, 0.2484], ["Au", "1d", 0.5, 0.5, 0.5], ["N", "2g", 0, 0, 0.2492]], "relaxed_in": "r²SCAN", "starting_structure": "a calculated one, made by putting other elements into a structure from the Materials Project or the Crystallography Open Database and relaxing it with the learned potential PET-OMat"}, "values": {"filled_shells": {"Mn 3d": {"electrons_per_atom": 5.5, "centre_eV": -3.31, "lower_mark_eV": -5.6, "upper_mark_eV": -1.3}, "Au 5d": {"electrons_per_atom": 9.6, "centre_eV": -5.29, "lower_mark_eV": -6.2, "upper_mark_eV": -3.5}, "N 2p": {"electrons_per_atom": 4.4, "centre_eV": -6.22, "lower_mark_eV": -7.9, "upper_mark_eV": -2.8}}, "states_at_the_fermi_level_per_eV_per_atom": 0.28, "mean_states_per_eV_per_atom_in_ranges_from_the_fermi_level": {"−1.5 to 0 eV": 0.5, "−0.3 to 0 eV": 0.24, "0 to 0.3 eV": 0.33, "0 to 1.5 eV": 0.91}, "shares_at_the_fermi_level_percent": {"Mn 3d": 79, "N 2p": 4, "Au 5d": 2, "the rest": 15}, "states_at_the_fermi_level_per_eV_per_atom_of_its_element": {"Mn 3d": 0.32, "Au 5d": 0.052, "N 2p": 0.053}}, "ground_state": {"method": "r²SCAN", "program": "our DFT code", "energy_above_hull_meV_per_atom": 0, "magnetic_order": "ferrimagnetic"}, "notes_on_the_results": {"notes": ["Within 1.5 eV of the Fermi level the density of states, per eV and atom and averaged over about 0.1 eV, is highest (1.53) at +1.05 eV. Within 1.5 eV of the Fermi level it is lowest (0.22) at −0.20 eV."]}, "run_times": {"this_property": ["Our DFT code, r²SCAN single point with density of states (10 atoms, 405 k-points, 2,601-point k-mesh for the density of states, spin-polarised): 37 s on 16 vCPUs (AMD EPYC)."]}}